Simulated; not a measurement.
{"formula": "RbCl", "space_group": "Fm-3m", "property": "the electronic and static permittivities, Born charges and optical vibrations at Γ", "method": {"name": "the dielectric response, starting from the crystal as relaxed in LDA", "program": "our DFT code", "run_in": "LDA", "as_run": ["Our DFT code calculated the response to a field and the vibrations at Γ by perturbation theory in LDA, for the relaxed crystal."], "by_quantity": ["birefringence: LDA, of the electrons alone, at long wavelengths; in size", "refractive index: LDA, of the electrons alone, at long wavelengths"], "in_general": "Perturbation theory gives the electronic permittivity and, except in most magnets, the Born charges. Where it can't take the ground state's functional, another stands in. Harmonic vibrations give the ions' part. Against measurements, r²SCAN's electronic permittivity was typically 5% off (HSE06's 2%), at worst 31% high or 66% low, and the top frequency 3%. Across 120 crystals, r²SCAN's static permittivity was typically 4% off below 20, and 21% above. Our DFT code gives the electrons' response and force constants. A repeat uses VASP. Our own scripts take slopes where runs give only forces or Berry phases, impose symmetry and sum rules, find the modes, and apply Gonze and Lee's formulas."}, "notes": ["Our DFT code calculated the response to a field and the vibrations at Γ by perturbation theory in LDA, for the relaxed crystal."], "structure": {"cell": {"a": 6.377}, "sites": [["Rb", "4a", 0, 0, 0], ["Cl", "4b", 0.5, 0.5, 0.5]], "relaxed_in": "LDA", "starting_structure": "a measured one from the Crystallography Open Database"}, "values": {"electronic_permittivity": 2.52, "static_permittivity": 4.9, "refractive_index": 1.587, "birefringence": 0, "lowest_optical_vibration_at_Γ_in_cm⁻¹": 132, "highest_vibration_at_Γ_without_the_longitudinal_shift_in_cm⁻¹": 132, "highest_vibration_at_Γ_with_the_longitudinal_shift_in_cm⁻¹": 183}, "notes_on_the_results": {"notes": ["Electronic permittivity ε∞, with the ions held: 2.52. Well below the gap and above the vibrations, the mean gives a refractive index of 1.587.", "Born charges in e, as means over directions: Rb +1.16, Cl −1.16.", "Static permittivity, with the ions free and the cell held: 4.86. The ions' part comes from the vibration at 132 cm⁻¹, whose kinetic energy is 71% Cl and 29% Rb.", "Optical vibrations at Γ, without the longitudinal shift, in cm⁻¹: 132* (×3). Those marked * are infrared-active. With the field that a long polar wave brings, the highest frequency in any direction is 183 cm⁻¹."]}, "run_times": {"this_calculation": ["Our DFT code, LDA DFPT Γ-point phonons, permittivity and Born charges with their ground state (2 atoms, 5×5×5 k-mesh, 6×6×6 k-mesh for the field's response in a reduced basis): 6 s on 4 vCPUs (Intel Xeon)."]}}